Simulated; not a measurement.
{"formula": "YZn4", "space_group": "I4/mmm", "property": "optical response and colour of a metal", "method": {"name": "r²SCAN", "program": "dft", "known_error": "In our tests on 21 metals, its reflectance near 633 nm missed the measured one by 4 percentage points in the median, but by 19 to 28 in copper, TiN and AuAl₂, and in an earlier test by 38 in VN."}, "notes": ["The spectrum is that of independent particles, without local fields or spin–orbit coupling. The free electrons' damping isn't calculated, but taken as 0.1 eV. The transitions between bands are smeared by 0.1 eV, and their lifetimes, which would smooth peaks and dips, are left out.", "A reflectance is a flat surface's at normal incidence, and the colour is that of its mirror reflection in daylight. They and ε are means over polarisations. The film is free-standing and has that mean ε, and the sunlight is AM1.5G. The sphere is far smaller than the wavelength, and a value for a range is a mean over photon energy.", "The lowest plasmon is taken as the first energy at which ε₁ rises through zero with an ε₂ under 2, or under 5 if that zero is sharp. The strongest peak of energy loss can lie far higher. Over 8 eV ε₁ often grazes zero, so the plasmon can be many eV wide, and another zero could have counted. Its energy hasn't been tested against measurement."], "caution": "The crystal's structure or ground state is in some doubt; see the notes after the results.", "structure": {"cell": {"a": 6.144, "c": 4.549}, "sites": [["Y", "2a", 0, 0, 0], ["Zn", "8j", 0.1959, 0.5, 0]], "relaxed_in": "r²SCAN", "starting_structure": "a calculated one from the Alexandria database"}, "values": {"unscreened_plasma_energy_of_free_electrons_eV": 4.65, "least_unscreened_plasma_energy_over_polarisations_eV": 4.2, "polarisation_of_plasmon_and_onset": "along c", "lowest_plasmon_eV": 13.12, "interband_onset_eV": null, "reflectance_percent": {"450 nm": 66, "550 nm": 64, "633 nm": 65, "650 nm": 66}, "permittivity_at_633_nm": {"ε1": -9.2, "ε2": 27}, "interband_ε2": {"0.5 eV": 86, "0.75 eV": 45, "1 eV": 35, "1.25 eV": 34, "1.5 eV": 38, "2 eV": 26, "3 eV": 15, "5 eV": 6.8}, "plasmonic_quality_−ε1/ε2_at_633_nm": 0.34, "colour_CIELAB": {"L*": 84, "a*": 2, "b*": -1, "C*": 2}, "sunlight_absorbed_by_an_opaque_piece_percent": 34, "daylight_through_a_10_nm_film_percent": 17, "width_of_hyperbolic_range_eV": 0.0, "absorption_of_a_small_sphere_in_water_um2_per_um3": {"400 to 700 nm": 11, "700 to 1350 nm": 4.1}, "mean_interband_ε2_from_800_to_2500_nm": 43}, "ground_state": {"method": "r²SCAN", "program": "dft", "energy_above_hull_meV_per_atom": 91, "magnetic_order": "none"}, "notes_on_the_results": {"notes": ["The free electrons' plasma energy is 4.65 eV (4.2 across c and 5.4 along c). The plasmon is given for light polarised along c, where the crystal conducts best. That polarisation's ε₁ first rises through zero at 1.30 eV, but with an ε₂ of 18 that is too damped to count as a plasmon. The lowest zero that is sharp, or has little loss, is the plasmon at 13.12 eV.", "For light polarised along c, the ε₂ of the transitions between bands is already over 1 at 0.3 eV, the lowest energy that is looked at, so no onset is given. A clear window, in which it stays under 1 just above the plasmon, is looked for only where the plasmon lies under 5 eV.", "At 633 nm, by axis, ε is −15 + 29i across c and 2.4 + 24i along c. Depending on the polarisation, it reflects 70% across c and 55% along c, a contrast of 15 points.", "The absorption of a small sphere of it in water has no strong, clear peak between 0.5 and 5 eV, but rises to 74 μm² per μm³ by 5 eV. The sphere's plasmon needs ε₁ near −3.5 and a small ε₂.", "From 1.49 eV to 2.60 eV, ε₁ is negative for one polarisation and positive for another, and that is the widest of several such stretches. But to count as hyperbolic it has to be larger in size than ε₂ in both, and no such range is 0.05 eV wide. Within that stretch it comes nearest at 1.62 eV, where ε is −8.0 + 47i across c and 4.2 + 25i along c.", "The remaining notes are on the crystal's structure and ground state.", "Another structure of this formula, one built by analogy with a form of LaZn₄, in space group I4/mmm too but with its atoms arranged differently, lies 81 meV per atom below the crystal."]}, "run_times": {"this_property": ["r²SCAN single point with independent-particle optics (5 atoms, 720 k-points, 180-point k-mesh for the optics, 62 bands, k·p interpolation between the k-points): 33 s on 4 vCPUs (Intel Xeon)."]}}